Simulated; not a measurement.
{"formula": "KPbCeBr6", "space_group": "P-31c", "property": "electric field gradients and quadrupole couplings", "method": {"name": "r²SCAN+U (U = 1 eV on Ce)", "program": "dft", "known_error": "In our tests on 74 crystals, none a known magnet or with a U, 83 quadrupole couplings lay typically 10% from the measured ones, but small ones can be far off, and in four salts with nearly degenerate d orbitals Fe's Mössbauer splittings were mostly 1.6 to 3 times too large."}, "notes": ["The gradients are for atoms at rest. Vzz is the tensor's principal value of largest size. A coupling is the size of eQVzz/h, for the isotope's tabulated quadrupole moment Q (Stone, IAEA, INDC(NDS)-0833, 2021).", "Spin–orbit coupling is left out, which can move the gradients at and beside Pb and Ce. In our tests it moved some heavy elements' by next to nothing, and Bi's in Bi₂Se₃ by over half.", "We haven't compared a gradient at Pb with measurement, so the known error doesn't cover it.", "The gradients are those of the magnetic state, whose order, uneven filling of the orbitals or slight distortion can give a site a gradient or an asymmetry that the structure's symmetry forbids. Where it makes a site's atoms differ, the largest is given. An NQR line leaves out the hyperfine field of that order, which would split it.", "The remaining notes are on the crystal's structure and ground state.", "In our tests on UO₂, CeO₂ and CeF₃, the gap in r²SCAN+U was about 1 to 3 eV too narrow (against the measured gaps in Chen and Kaltsoyannis, J. Phys. Chem. C 126, 11426, 2022; Lukens et al., Chemical Science, 2023; and Itoh et al., Journal of Luminescence, 2009).", "r²SCAN+U can choose the wrong magnetic order, or give one to a crystal that really has none."], "caution": "The crystal's structure or ground state is in some doubt; see the notes after the results.", "values": {"sites": {"K": {"Vzz_1e21_V_per_m2": 0.136, "asymmetry": 0.0, "isotope": "39K", "quadrupole_coupling_size_MHz": 0.199, "highest_NQR_line_MHz": 0.099}, "Pb": {"Vzz_1e21_V_per_m2": 2.48, "asymmetry": 0.0}, "Ce": {"Vzz_1e21_V_per_m2": null}, "Br": {"Vzz_1e21_V_per_m2": -10.4, "asymmetry": 0.63, "Vzz_axis": "at 85° to its shortest bond (to Ce)", "isotope": "79Br", "quadrupole_coupling_size_MHz": 77.3, "highest_NQR_line_MHz": 41.2}}}, "structure": {"cell": {"a": 7.718, "c": 13.888}, "sites": [["K", "2b", 0, 0, 0], ["Pb", "2c", "1/3", "2/3", 0.25], ["Ce", "2d", "2/3", "1/3", 0.25], ["Br", "12i", 0.0107, 0.3662, 0.6301]], "relaxed_in": "r²SCAN+U (U = 1 eV on Ce)", "starting_structure": "a calculated one from the Alexandria database"}, "ground_state": {"method": "r²SCAN+U", "program": "dft", "energy_above_hull_meV_per_atom": 20, "magnetic_order": "ferromagnetic", "kind_of_order_is_decided_in_this_method": false}, "notes_on_the_results": {"notes": ["In 10²¹ V/m², Vzz comes out as +1.27 (asymmetry 0.00) at Ce. That isn't given as a value, since the f shell may be partly filled, and this calculation can't be relied on for which of its orbitals are filled.", "By Löwdin's projections, Br's p orbital along the axis of Vzz holds 1.90 electrons, and the two across it 1.78 each on average. These counts move charge from anions to cations, so they compare only between sites with like neighbours, and to about 0.03 electron. In our tests an imbalance of under 0.2 electron followed the gradient poorly.", "The remaining notes are on the crystal's structure and ground state.", "The magnetic order is undecided, since the lowest states are too close to rank with confidence. The spins lie 7.7 Å or more apart and hardly couple, so they would be paramagnetic at all but the lowest temperatures.", "The electrons with a U may settle in several states, and this is the lowest that a search found in this cell."]}, "run_times": {"this_property": ["r²SCAN+U single point with electric field gradients (18 atoms, 75 k-points, spin-polarised): 41 s on 16 vCPUs (Intel Xeon).", "r²SCAN+U single point (18 atoms, 75 k-points, spin-polarised): 56 s on 16 vCPUs (Intel Xeon).", "Together these used 26 vCPU-minutes."]}}